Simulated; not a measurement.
{"formula": "BaCa(OH)2Cl2", "space_group": "P3m1", "property": "band gap", "method": {"name": "HSE06, without phonons or spin–orbit coupling, but for the values that name the coupling", "program": "dft"}, "values": {"band_gap_eV": 6.46, "gap_type": "indirect, but nearly direct", "valence_top_at": "K", "conduction_bottom_at": "Γ", "least_direct_gap_eV": 6.47, "least_direct_gap_at": "Γ", "band_gap_with_spin_orbit_eV": 6.42}, "structure": {"cell": {"a": 4.164, "c": 10.011}, "sites": [["Ba", "1a", 0, 0, 0], ["Ca", "1b", "1/3", "2/3", 0.4993], ["O", "1c", "2/3", "1/3", 0.0848], ["O", "1c", "2/3", "1/3", 0.552], ["H", "1c", "2/3", "1/3", 0.1813], ["H", "1c", "2/3", "1/3", 0.6484], ["Cl", "1a", 0, 0, 0.3279], ["Cl", "1b", "1/3", "2/3", 0.7919]], "relaxed_in": "r²SCAN", "starting_structure": "a calculated one from the Open Quantum Materials Database"}, "ground_state": {"method": "r²SCAN", "program": "dft", "energy_above_hull_meV_per_atom": 74, "band_gap_eV": 5.52, "magnetic_order": "none"}, "notes_on_the_results": {"notes": ["The gap with spin–orbit coupling is HSE06's, less the 0.04 eV that the coupling takes from the gap in r²SCAN on this structure."], "on_the_method": {"known_error": "In our tests on 19 crystals other than halides to which it gave over 6 eV, HSE06 missed the measured gap, mostly an edge of absorption, by 0.65 eV on average, and was usually too narrow."}}, "run_times": {"this_property": ["HSE06 single point with band energies (8 atoms, 50 k-points, bands at 4 k-points): 20 s on 16 vCPUs (Intel Xeon).", "r²SCAN+SOC single point with band energies (8 atoms, 72 k-points, with a search for the band edges over many further k-points): 16 s on 16 vCPUs (Intel Xeon).", "Together these used 9.6 vCPU-minutes.", "Of these, the runs added for a study of the band edges with spin–orbit coupling (methods run: r²SCAN+SOC) used 4.3 vCPU-minutes.", "A calculation may also rest on runs that weren't added for it."]}}